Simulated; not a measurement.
{"formula": "Sr4Sb6O19", "space_group": "I23", "property": "elastic stiffness", "method": {"name": "r²SCAN, from the stresses under strains of about 1% with the atoms relaxed, at 0 K", "program": "dft", "known_error": "In our tests of r²SCAN on semiconductors and insulators without moments, the bulk modulus was typically 6% from the measured one (167 crystals), and the shear modulus 4%, mostly too high (57)."}, "notes": ["The constants are the independent ones, in Voigt's notation.", "The first three moduli are a polycrystal's, as Hill's means of Reuss's and Voigt's bounds, and they give the sound speeds and the Debye temperature. The hydrostatic bulk modulus is a single crystal's, in the limit of zero pressure. The minimum conductivity is Cahill's estimate of what vibrations alone would carry in the same solid fully disordered, at high temperature, and isn't the crystal's.", "An elastically stable crystal can still have unstable vibrations.", "The values leave out spin–orbit coupling.", "The remaining notes are on the crystal's structure and ground state.", "The gap in r²SCAN is typically 20 to 30% too narrow, by our tests."], "structure": {"cell": {"a": 9.382}, "sites": [["Sr", "8c", 0.147, 0.147, 0.147], ["Sb", "12e", 0.162, 0.5, 0], ["O", "2a", 0, 0, 0], ["O", "12d", 0.3599, 0, 0], ["O", "24f", 0.0108, 0.2885, 0.6657]], "relaxed_in": "r²SCAN", "starting_structure": "a calculated one from the Alexandria database"}, "values": {"bulk_modulus_GPa": 93.9, "shear_modulus_GPa": 49.9, "young_modulus_GPa": 127, "poisson_ratio": 0.27, "elastically_stable": true, "elastic_constants_GPa": {"C11": 207, "C12": 37.1, "C44": 34.4}, "density_g_per_cm3": 5.57, "hydrostatic_bulk_modulus_GPa": 93.9, "bulk_modulus_bounds_GPa": [93.9, 93.9], "shear_modulus_bounds_GPa": [45.2, 54.7], "universal_anisotropy_index": 1.1, "bulk_over_shear_modulus": 1.88, "young_moduli_along_x_y_z_GPa": [196, 196, 196], "linear_compressibilities_along_x_y_z_per_TPa": [3.55, 3.55, 3.55], "longitudinal_sound_speed_km_per_s": 5.37, "transverse_sound_speed_km_per_s": 2.99, "mean_sound_speed_km_per_s": 3.33, "debye_temperature_K": 410, "minimum_lattice_thermal_conductivity_W_per_m_K": 1.1}, "ground_state": {"method": "r²SCAN", "program": "dft", "energy_above_hull_meV_per_atom": 32, "magnetic_order": "none"}, "run_times": {"this_property": ["r²SCAN relaxation in a fixed cell for the elastic constants, 3 runs (29 atoms, 4×4×4 k-mesh): from 11 s (2 steps) to 46 s (5 steps) on 16 vCPUs (AMD EPYC), summing to 1.7 min."]}}